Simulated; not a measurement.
{"formula": "Tm2CoGe2", "space_group": "C2/m", "property": "Bader charges", "method": {"name": "r²SCAN, with Bader's analysis of the density", "program": "our DFT code", "known_error": "In our tests on ten compounds of lanthanides with 4f in the core, our DFT code's charge on the lanthanide was 0.03 to 0.08 e higher than VASP's, and no other element's differed by more."}, "notes": ["Sites are numbered by element in the order of the structure's list, and are given only where an element's atoms differ by 0.05 e or more.", "A Bader charge is not an oxidation state: in a salt it's usually smaller, and in an alloy it also counts how the atoms share the space.", "Our own script averages the atoms' charges, and gives any maximum of the density on a bond between two like atoms of a non-metal or metalloid to those atoms.", "Electrons between the atoms, as in an electride, count as an atom's unless the density has a maximum there.", "The remaining notes are on the crystal's structure and ground state.", "Tm is calculated as trivalent, with its 4f electrons held in the core, so their moment and levels are left out. Its PAW file is pslibrary's, regenerated with an added f projector that was set by agreement with VASP.", "r²SCAN puts the magnetic metals Cr, Fe and Co too low in energy beside many of their compounds, so one that has been made can seem unstable, most of all where that element is among its competing phases."], "caution": "The crystal's structure or ground state is in some doubt; see the notes after the results.", "structure": {"cell": {"a": 10.218, "b": 4.131, "c": 10.017, "beta": 117.27}, "sites": [["Tm", "4i", 0.0075, 0, 0.3334], ["Tm", "4i", 0.1895, 0, 0.1164], ["Co", "4i", 0.2724, 0, 0.6589], ["Ge", "4i", 0.3445, 0, 0.4398], ["Ge", "4i", 0.4853, 0, 0.1211]], "relaxed_in": "r²SCAN", "starting_structure": "a calculated one from the Materials Project"}, "values": {"mean_charges_e": {"Tm": 1.53, "Co": -0.74, "Ge": -1.16}, "charges_of_unlike_sites_e": {"Ge1": -0.87, "Ge2": -1.46}, "mean_basin_volumes_Å3": {"Tm": 15.9, "Co": 16.6, "Ge": 22.8}}, "ground_state": {"method": "r²SCAN", "program": "our DFT code", "energy_above_hull_meV_per_atom": 14, "magnetic_order_without_4f_moments": "antiferromagnetic"}, "notes_on_the_results": {"notes": ["The remaining notes are on the crystal's structure and ground state.", "DFT often gives a metal weak moments, outside its 4f shells, that the real one lacks, so this one's may not be real."]}, "run_times": {"this_property": ["Our DFT code, r²SCAN single point with Bader charges (20 atoms, 270 k-points, spin-polarised): 3.9 min on 16 vCPUs (AMD EPYC)."]}}